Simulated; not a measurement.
{"material": "amorphous Al₅₀Si₅₀ oxide", "family": "amorphous high-κ oxides", "design": {"base": "Al", "second": "Si", "second_percent": 50, "third": null, "third_percent": 0, "fourth": null, "fourth_percent": 0, "nitrogen": 0}, "nominal_atomic_percent": {"Al": 18.18, "O": 63.64, "Si": 18.18}, "method": "One cell of this glass, which learned potentials quenched from the melt and DFT then relaxed. One cell's values scatter about the glass's. Springs kept the hot anions from pairing. So fast a quench leaves more disorder than a real glass has, and the composition may really crystallise or unmix. VASP then calculated the cells in r²SCAN+rVV10 at one k-point, without spin. A cell counts as relaxed if no force is over 0.15 eV/Å. A learned potential proposes how the ions follow a strain or a field, and directions in which it slides are pinned. That can leave one cell's modulus a fifth too high. The moduli are Voigt's averages, an upper bound. Neighbours are counted within 1.32 times the cation's usual distance to its three nearest anions, and their means are over the cations. The mean bond length averages each kind of bond's median. The formation energy is from the elements' crystals and molecules, whose runs had their own cutoff and k-meshes, with no correction. The electrons' responses are plain r²SCAN's. The spectrum is of independent electrons on a finer mesh, with the empty bands raised by HSE06's shift. Tauc's line is fitted where α is 30,000 to 200,000 per cm, and no gap is given where it ends well below the cells' lowest transitions. The index is at 633 nm, from ε∞ in a finite field, with that spectrum's dispersion.", "check_against_measurements": {"summary": "Against measurements on dense films and bulk glasses of oxides and oxynitrides, this method's mean error, and its root-mean-square error in a change, were: density 1% low and 5% (45 cases); Young's modulus 18% low and 21% (29 cases); index 1% high and 3% (34 cases); dielectric constant κ 3% low and 37% (76 cases); Tauc gap 13% low and 23% (31 cases, and 1 with no value). Over amorphous materials of all sorts, they were 1% high and 2% for 50 bond lengths, and 1% high and 13% for 53 coordination numbers. No formation energy or thermal conductivity was compared.", "properties": {"density": {"bar": "met", "least_change_taken_as_resolved": "12%"}, "Young's modulus": {"bar": "missed, with an error in a change of 21% (23% among films), against a bar of 11% and 64% for predicting no change", "least_change_taken_as_resolved": "26%"}, "refractive index": {"bar": "missed, with an error in a change of 4.1% among films, against a bar of 3.5% and 19% for predicting no change", "least_change_taken_as_resolved": "7%"}, "dielectric constant κ": {"bar": "missed, with an error in a change of 37% (45% among films), against a bar of 15% and 90% for predicting no change", "least_change_taken_as_resolved": "57%"}, "Tauc gap": {"bar": "missed, with an error in a change of 23%, against a bar of 9% and 39% for predicting no change", "least_change_taken_as_resolved": "26%"}, "mean bond length": {"bar": "missed, with an error in a change of 2.7% among films, against a bar of 2% and 22% for predicting no change", "least_change_taken_as_resolved": "4%"}, "mean coordination number": {"bar": "missed, with an error in a change of 13% (15% among films), against a bar of 10% and 69% for predicting no change", "least_change_taken_as_resolved": "17%"}}}, "atoms_in_the_cell": {"Al": 18, "O": 63, "Si": 18}, "density_g_per_cm3": 2.605, "youngs_modulus_gpa": 97.138, "mean_coordination": 4.222, "mean_bond_length_angstrom": 1.72, "formation_energy_ev_per_atom": -3.037, "bulk_modulus_gpa": 68.466, "shear_modulus_gpa": 38.439, "failures": [], "structure_from_the_learned_potential": {"cubic_cell_side_angstrom": 10.866, "positions_angstrom": {"Al": [[0.081, 7.362, 10.7], [4.421, 4.924, 8.267], [3.971, 2.574, 2.912], [10.059, 2.214, 7.898], [4.985, 10.414, 9.779], [1.405, 10.127, 6.386], [9.735, 5.141, 9.695], [4.717, 6.164, 5.705], [1.359, 1.934, 0.999], [2.335, 7.38, 4.897], [8.077, 7.99, 9.444], [2.52, 0.621, 9.237], [6.457, 0.282, 5.939], [9.11, 7.074, 2.721], [10.469, 10.541, 9.921], [5.78, 1.943, 8.724], [2.216, 0.133, 3.417], [0.728, 8.376, 2.329]], "O": [[6.694, 0.374, 8.974], [2.59, 8.915, 5.889], [1.885, 3.207, 4.889], [4.282, 7.683, 4.804], [1.782, 10.712, 7.92], [7.105, 8.395, 10.793], [5.453, 0.036, 0.48], [8.712, 7.739, 5.89], [3.213, 2.138, 6.794], [5.147, 2.381, 1.732], [4.274, 6.598, 7.405], [9.471, 0.912, 8.887], [2.947, 5.687, 5.147], [2.565, 1.519, 2.364], [1.1, 0.948, 10.304], [5.137, 7.409, 1.277], [3.191, 5.677, 0.533], [7.931, 10.763, 6.801], [3.1, 10.085, 10.275], [10.318, 7.393, 1.466], [6.841, 9.404, 2.426], [5.136, 10.002, 6.036], [3.402, 4.216, 2.98], [10.749, 1.694, 1.877], [9.308, 5.752, 3.811], [8.886, 9.533, 9.078], [2.777, 7.722, 9.198], [4.685, 4.292, 6.531], [8.196, 4.477, 10.235], [7.439, 1.069, 1.786], [0.544, 8.983, 9.677], [10.736, 9.456, 6.045], [0.944, 5.131, 3.585], [0.367, 6.926, 5.419], [6.59, 2.362, 10.518], [0.634, 5.608, 10.329], [4.585, 2.356, 4.549], [6.824, 0.433, 4.285], [10.416, 4.467, 5.786], [5.81, 4.857, 0.549], [1.657, 8.089, 0.695], [1.912, 7.798, 3.348], [4.965, 6.379, 9.65], [9.139, 10.763, 3.174], [1.789, 3.439, 0.321], [9.984, 8.34, 3.67], [8.714, 2.754, 6.891], [5.028, 8.991, 8.784], [9.898, 10.333, 0.675], [5.788, 1.839, 6.863], [3.656, 10.139, 3.799], [6.434, 6.345, 5.691], [8.374, 5.473, 7.185], [2.899, 4.578, 9.043], [0.81, 10.212, 2.582], [9.474, 6.897, 9.735], [4.238, 1.146, 9.16], [10.173, 4.024, 8.386], [7.55, 6.962, 2.102], [7.193, 7.516, 8.033], [1.689, 0.61, 5.138], [0.616, 2.056, 7.01], [5.785, 3.854, 8.904]], "Si": [[2.121, 8.814, 10.192], [7.519, 10.803, 2.958], [2.351, 4.544, 4.101], [6.106, 1.397, 0.968], [10.112, 8.223, 5.284], [8.148, 10.789, 8.363], [4.326, 7.592, 8.704], [10.265, 0.183, 2.064], [1.81, 2.048, 5.982], [4.748, 6.095, 0.429], [10.642, 5.535, 4.61], [7.603, 6.825, 6.65], [6.66, 8.106, 1.441], [4.588, 2.696, 6.093], [2.15, 4.807, 10.465], [6.676, 4.015, 10.347], [4.087, 9.286, 5.088], [9.305, 4.238, 6.917]]}}, "structure_relaxed_by_dft": {"cubic_cell_side_angstrom": 10.841, "positions_angstrom": {"Al": [[0.075, 7.348, 10.668], [4.412, 4.922, 8.242], [3.962, 2.57, 2.893], [10.034, 2.202, 7.878], [4.971, 10.401, 9.755], [1.418, 10.103, 6.378], [9.718, 5.134, 9.671], [4.712, 6.132, 5.682], [1.351, 1.931, 1.006], [2.327, 7.355, 4.893], [8.045, 7.964, 9.43], [2.513, 0.632, 9.232], [6.445, 0.292, 5.937], [9.083, 7.048, 2.712], [10.439, 10.515, 9.909], [5.766, 1.95, 8.706], [2.226, 0.12, 3.403], [0.721, 8.345, 2.324]], "O": [[6.672, 0.378, 8.951], [2.597, 8.889, 5.874], [1.873, 3.188, 4.848], [4.289, 7.653, 4.787], [1.803, 10.689, 7.908], [7.083, 8.361, 10.785], [5.456, 0.023, 0.482], [8.688, 7.738, 5.877], [3.207, 2.145, 6.77], [5.138, 2.375, 1.713], [4.269, 6.585, 7.378], [9.453, 0.903, 8.873], [2.937, 5.663, 5.132], [2.563, 1.51, 2.352], [1.088, 0.939, 10.296], [5.101, 7.406, 1.288], [3.167, 5.674, 0.527], [7.92, 10.73, 6.787], [3.097, 10.069, 10.259], [10.287, 7.358, 1.458], [6.817, 9.394, 2.438], [5.131, 9.981, 6.029], [3.395, 4.21, 2.949], [10.722, 1.692, 1.894], [9.274, 5.736, 3.814], [8.852, 9.505, 9.076], [2.765, 7.712, 9.16], [4.685, 4.288, 6.507], [8.18, 4.477, 10.207], [7.441, 1.072, 1.784], [0.533, 8.966, 9.646], [10.723, 9.44, 6.036], [0.932, 5.116, 3.558], [0.373, 6.906, 5.411], [6.579, 2.36, 10.487], [0.634, 5.604, 10.282], [4.572, 2.348, 4.526], [6.806, 0.46, 4.284], [10.406, 4.454, 5.783], [5.79, 4.855, 0.553], [1.644, 8.079, 0.692], [1.908, 7.776, 3.344], [4.947, 6.372, 9.629], [9.123, 10.729, 3.193], [1.776, 3.429, 0.318], [9.974, 8.311, 3.655], [8.68, 2.748, 6.884], [5.023, 8.984, 8.763], [9.873, 10.3, 0.688], [5.78, 1.837, 6.847], [3.671, 10.109, 3.776], [6.43, 6.317, 5.671], [8.379, 5.481, 7.185], [2.89, 4.561, 9.01], [0.815, 10.182, 2.582], [9.444, 6.885, 9.71], [4.223, 1.161, 9.15], [10.154, 3.998, 8.378], [7.506, 6.945, 2.131], [7.157, 7.502, 8.017], [1.712, 0.592, 5.119], [0.601, 2.032, 6.97], [5.769, 3.856, 8.881]], "Si": [[2.113, 8.8, 10.162], [7.507, 10.788, 2.966], [2.343, 4.532, 4.072], [6.105, 1.39, 0.962], [10.096, 8.208, 5.275], [8.127, 10.76, 8.351], [4.319, 7.584, 8.674], [10.245, 0.176, 2.078], [1.806, 2.039, 5.954], [4.724, 6.09, 0.434], [10.616, 5.514, 4.601], [7.587, 6.815, 6.635], [6.627, 8.093, 1.459], [4.585, 2.696, 6.067], [2.138, 4.795, 10.431], [6.66, 4.015, 10.326], [4.096, 9.256, 5.069], [9.285, 4.229, 6.905]]}}, "run_times": ["melt and quench on the learned potential PET-MAD-S 1.6, 6 runs (99 atoms): 3,460 to 7,322 s each on 4 vCPUs (AMD EPYC, Intel Xeon).", "r²SCAN+rVV10 relaxation in VASP, 6 runs (99 atoms): 212 to 810 s each on 16 vCPUs (AMD EPYC, Intel Xeon).", "r²SCAN response to a field in VASP, 4 runs (99 atoms): 563 to 975 s each on 16 vCPUs (AMD EPYC, Intel Xeon).", "r²SCAN+rVV10 force constants in VASP, 4 runs (99 atoms): 363 to 552 s each on 16 vCPUs (AMD EPYC, Intel Xeon).", "r²SCAN+rVV10 elastic constants in VASP, 6 runs (99 atoms): 612 to 950 s each on 16 vCPUs (AMD EPYC, Intel Xeon).", "HSE06 levels in VASP, 4 runs (99 atoms): 80 to 132 s each on 16 vCPUs (AMD EPYC, Intel Xeon).", "r²SCAN optical spectrum in VASP, 4 runs (99 atoms): 340 to 632 s each on 16 vCPUs (AMD EPYC, Intel Xeon)."]}